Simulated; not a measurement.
{"formula": "BaTi(BO3)2", "space_group": "R-3", "property": "point defect", "of": {"defect": "interstitial O"}, "method": {"name": "r²SCAN supercell at one k-point, searched from several starting structures in PBEsol, corrected for its size, and set against HSE06's band edges", "program": "VASP 6.6.1, with our DFT code for the band edges and the permittivity, and pydefect 0.10.1 for the correction"}, "notes": ["Charges from +2 to −2 were calculated, in a supercell of 80 atoms whose images lie 10.1 Å apart. There, at one mean-value k-point, away from Γ, VASP relaxed 15 defect structures with PBEsol, and then, with r²SCAN, the best at each charge that the defect held. A relaxation stops, often at its first step in the second functional, once it is predicted to gain under 4 meV more in the first or 8 meV in the second, and that gain is counted. One that runs out of steps may have up to 50 meV left. The size correction (after Kumagai and Oba) uses a static permittivity of 15.0 to 17.6 by axis.", "Each charge's spin was chosen at a k-point that splits degenerate levels, and in PBEsol unless another came close there, so a higher one may be the true one. Only its likeliest places were calculated, so a lower one may have been missed. Only the nearest neighbours are listed, so longer bonds may be left out.", "The remaining notes are on the crystal's structure and ground state.", "The gap in r²SCAN is typically 20 to 30% too narrow, by our tests."], "caution": "Some of these results are doubtful; see the notes after them.", "structure": {"cell": {"a": 5.039, "c": 16.418}, "sites": [["Ba", "3a", 0, 0, 0], ["Ti", "3b", 0, 0, 0.5], ["B", "6c", 0, 0, 0.2339], ["O", "18f", 0.0239, 0.4671, 0.9035]], "relaxed_in": "r²SCAN", "starting_structure": "a measured one from the Crystallography Open Database"}, "values": {"stable_charges": null, "transition_levels": null, "formation_energy_with_fermi_level_at_valence_band_top_eV": null, "formation_energy_with_fermi_level_in_mid_gap_eV": null}, "ground_state": {"method": "r²SCAN", "program": "our DFT code", "energy_above_hull_meV_per_atom": 0, "magnetic_order": "none"}, "notes_on_the_results": {"notes": ["The band edges are HSE06's, by our DFT code, 4.2 eV apart. Aligned by the mean electrostatic potential, HSE06's valence-band top lies 0.79 eV below r²SCAN's, and its conduction-band bottom 0.56 eV above r²SCAN's, whose gap is 2.89 eV with the supercell's settings. Unless it is said below, a deep level stays put while those edges move, so its depth changes by that edge's shift.", "The defect's levels aren't settled, since at a charge of +2 the whole cell rearranged. Started from the same rearrangement, the perfect supercell falls by 0.17 eV in PBEsol, so at the search's rough settings the crystal itself isn't stable.", "The study goes on without counting those runs of the defect, so none of the numbers below is settled. That leaves no calculated state at a charge of +2, though one there may be stable. It may lie far lower, so any formation energy below may be far too high, and any charge beyond those that were calculated is a guess. As the Fermi level rises through the gap, the defect's charge goes from 0 to −2. (0/−2) lies 2.04 eV above the valence-band top and 2.20 eV below the conduction-band bottom. It takes more than one electron at once (negative U), and there the charge −1 lies 0.22 eV higher.", "At a charge of −2, it has 1 B at 1.41 Å and 1 Ti at 1.92 Å. At a charge of 0, it has 1 O at 1.46 Å and 1 B at 1.52 Å.", "Formation energy, not settled: 2.62 eV with the Fermi level in mid-gap (2.79 eV at the valence-band top and −1.61 eV at the conduction-band bottom), under the conditions of growth that favour the defect most, with a chemical potential, counted from the element at 0 K, of −1.10 eV for O, in equilibrium with O₂ gas at 1000 K and 1 bar. Under the conditions that favour it least, it costs 2.97 eV more. Where the energy is below zero, the defect would form until it had moved the Fermi level.", "At a charge of −1 the defect can capture a hole from the valence-band top, which frees 2.26 eV. Its luminescence isn't settled, since its levels aren't, so these numbers are only for information. The atoms then move, by 7.5 amu^½ Å in mass-weighted distance, and give 2.10 eV to phonons, so the emission peaks at 0.16 eV. Of that relaxation, 0.28 eV is the correction for the cell's size, mostly for the ions' polarisation beyond it. The motion and its forces are only those within the cell. By the forces that set off that motion, the phonons' mean energy is 13 meV, and so the Huang–Rhys factor is 157. That makes the band 0.39 eV wide at half its height in the cold, and 0.78 eV at 300 K. The two states' parabolas cross 0.00 eV up, which is the classical barrier to capture without light. Any error in HSE06's gap passes into these energies. This capture is at the level (0/−1), 2.26 eV above the valence-band top and 1.98 eV below the conduction-band bottom. That isn't among the levels above, since the state at a charge of −1 misses being stable by 0.22 eV where it comes nearest. In that state, with one unpaired electron and 79% of the atoms' spin on two O, it has 1 B at 1.46 Å and 1 Ti at 2.15 Å.", "At a charge of +2 at least one starting structure didn't settle, or rearranged the whole cell, and is left out."], "on_the_method": {"known_error": "This sort of defect wasn't checked systematically, but donors' levels deeper than 0.1 eV were 0.4 eV from measured ones on average, and anion vacancies' 0.6 eV; formation energies were 0.5 eV off for Schottky and Frenkel pairs, nearly all in halides, and a like calculation of neutral oxygen vacancies was 0.8 eV off."}}, "run_times": {"this_property": ["Our DFT code, r²SCAN single point (10 atoms, 81 k-points): 4 s on 4 vCPUs (Intel Xeon 6975P-C).", "Our DFT code, HSE06 single point with band energies (10 atoms, 81 k-points, bands at 1 k-point): 4.9 min on 16 vCPUs (AMD EPYC).", "Our DFT code, r²SCAN single point with band energies (10 atoms, 196 k-points, bands at 4 k-points): 7 s on 4 vCPUs (AMD EPYC).", "Our DFT code, r²SCAN DFPT Γ-point phonons, permittivity and Born charges with their ground state (10 atoms, 162 k-points, further k-points of its own for the field's response): 4 s on one H100 GPU.", "pydefect, finite-size charge corrections, 12 runs: 2 to 3 s each on 4 vCPUs (AMD EPYC), summing to 27 s.", "Its runs, timed or not, include those on the perfect crystal, and any on an element, but not those behind its hull of competing phases."]}}